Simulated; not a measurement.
{"material": "amorphous SiO₂/largely crystalline HfO₂ with an oxide layer of 75% La and 25% Ba", "family": "dipole layers between amorphous silica and largely crystalline hafnia", "design": {"dopant": "La", "codopant": "Ba", "share": 25}, "added_cations_1e14_per_cm2": {"Ba": 1.81, "La": 5.44}, "method": "Learned potentials made this structure. NEP89 quenched the two films, and PET-MAD relaxed them, and then, with every mass set to 25 u, melted the middle of the stack at 5000 K, held it at 3200 K for 4.5 ps, cooled it to 1400 K in 9 ps and then to 100 K, and relaxed it. r²SCAN at 500 eV (PAW, Γ point, dipole correction) then relaxed it for up to 12 steps, towards 0.12 eV/Å. Atoms tagged 0 stayed where the potentials put them, and those tagged 2 moved as one body. The undoped stacks' and crystalline oxides' values were calculated beforehand in the DFT code, with the same PAW files. A threshold shift is the vacuum step of a blank, which is the same stack with a layer of HfO₂, less this stack's.", "check_against_measurements": "This method missed its check: for six elements, differences between mean shifts were 0.32 V off, where 0.25 was allowed and predicting no change gives 0.44. That supports a large change's direction, and not its size. The other quantities are unchecked. No measured shift was compared for Ba.", "limits": "There is no silicon channel, gate metal or fixed charge, and the layer was put at the interface by hand. The potentials have no explicit long-range electrostatics. PET-MAD's energies favour large dipoles more than r²SCAN's do, so it probably exaggerates differences between layers. The slab's free faces can set its gap. The melt's height is fixed by an assumed volume for each oxide, which the added thickness mostly repeats.", "note": "This is one small glass. Its step scatters from glass to glass by 0.6 to 1.2 V, depending on the layer, so only the mean of many is a prediction. A state's shares are as the DFT code divides it among the atoms, and another division would give other shares.", "zero_of_the_shifts": "The blank only adds HfO₂ to HfO₂, which should shift nothing, yet its vacuum step lies 0.26 ± 0.05 V from that of the stack with no layer, for an unknown cause. So the zero of these shifts is unsure by about that much, and those from the blank were mostly more negative than the measured ones.", "threshold_shift_of_all_cells_V": {"mean": -0.888, "standard_error": 0.074, "cells": 128, "mean_from_the_stack_with_no_layer": -0.624}, "r2SCAN": {"vacuum_step_hafnia_less_silica_eV": -0.933, "slab_gap_eV": 4.318, "highest_filled_state_shares": {"O": 0.91, "Si": 0.0, "Hf": 0.03, "La": 0.04, "Ba": 0.01}, "lowest_empty_state_shares": {"O": 0.4, "Si": 0.0, "Hf": 0.6, "La": 0.0, "Ba": 0.0}, "threshold_shift_V": -0.362, "largest_force_left_eV_per_angstrom": 0.081, "dopants": {"Ba": {"effective_coordination_number": 5.21, "oxygen_bond_angstrom": 2.766, "share_of_its_oxygens_on_Si": 0.46, "share_of_its_oxygens_on_Hf": 0.46}, "La": {"effective_coordination_number": 4.91, "oxygen_bond_angstrom": 2.391, "share_of_its_oxygens_on_Si": 0.64, "share_of_its_oxygens_on_Hf": 0.27}}, "Si_O_Si_bridges": 41, "oxygens_on_one_Si": 14, "O_O_bonds": 0}, "structure_from_the_learned_potentials": {"cell_angstrom": [10.5, 10.5, 29.0], "elements": "O O Si O O O O Si O O O Si O O O Si O Si Si O O O O O O O Si O Si Si O O O Si O O Si O Si O Si O O O O Si O O Si O Si O O O O Si O O Si O O Si Si O O Si Si O Si Si O O O O Hf O O O O O O O O O Hf Hf O Hf Hf O O Hf O Hf O O O Hf O Hf Hf O O O O O O Hf Hf O O O Hf Hf O O Hf O Hf O O Hf O O O Hf O O O O Hf Hf O Hf O O O Hf O O O O Hf Hf La La O O O O Ba O O La O Ba La O O O O La La", "tags": "1000100110000110010010110010011010101111100110011111001110000100111100112212111222122212111221121121212122212211121212112222122111122211211121211111111111111111111", "positions_angstrom": [[6.255, 9.058, 9.726], [10.329, 9.98, 5.237], [3.38, 1.358, 5.94], [6.757, 5.049, 8.134], [3.601, 9.621, 9.9], [6.169, 8.656, 5.437], [4.841, 9.188, 7.619], [0.937, 5.675, 13.198], [7.141, 1.767, 14.949], [3.032, 5.545, 5.012], [8.821, 7.913, 5.313], [7.364, 7.682, 5.98], [7.902, 3.769, 6.165], [7.885, 7.139, 10.145], [8.362, 2.935, 12.557], [0.332, 0.782, 6.056], [10.494, 8.426, 7.345], [4.205, 2.072, 9.013], [10.331, 9.633, 8.435], [9.469, 2.91, 8.161], [9.394, 4.346, 10.274], [4.723, 3.605, 8.761], [6.1, 5.18, 10.634], [5.393, 0.913, 9.079], [10.488, 4.592, 6.457], [1.016, 7.548, 5.046], [8.807, 2.978, 9.627], [3.54, 8.05, 5.674], [9.413, 3.357, 6.601], [6.546, 3.298, 14.901], [0.015, 0.833, 12.554], [0.295, 0.471, 7.659], [9.412, 1.662, 10.373], [10.304, 8.426, 5.715], [2.358, 4.966, 13.582], [1.853, 0.997, 5.62], [2.025, 9.83, 10.469], [6.276, 7.223, 12.312], [8.665, 4.339, 13.217], [0.577, 1.023, 15.433], [0.336, 1.611, 11.219], [9.912, 2.078, 5.733], [6.963, 6.157, 5.677], [6.259, 4.686, 20.189], [1.093, 4.747, 9.014], [3.625, 4.202, 5.778], [1.872, 6.428, 7.177], [2.127, 9.262, 11.955], [7.632, 8.354, 9.108], [3.664, 2.176, 10.517], [6.132, 4.197, 9.344], [0.916, 9.12, 9.532], [3.558, 1.579, 7.547], [3.666, 2.724, 5.089], [7.195, 2.987, 9.668], [4.995, 9.863, 9.051], [0.657, 7.12, 13.848], [4.324, 0.111, 5.473], [2.386, 6.914, 5.694], [5.187, 4.408, 6.146], [7.48, 7.823, 7.58], [7.118, 6.292, 11.344], [4.714, 9.126, 6.018], [2.556, 3.998, 7.002], [0.882, 5.732, 11.518], [0.491, 4.554, 10.502], [2.14, 1.176, 15.841], [1.497, 0.856, 10.383], [6.7, 4.818, 6.523], [1.29, 4.928, 7.413], [8.23, 5.63, 12.315], [8.824, 9.495, 9.084], [6.272, 5.794, 23.924], [1.022, 8.548, 22.163], [2.893, 3.385, 18.549], [1.013, 5.82, 21.972], [8.042, 7.385, 18.146], [2.559, 1.851, 19.786], [9.864, 8.838, 16.427], [4.526, 8.55, 22.151], [4.524, 0.574, 21.966], [6.272, 0.544, 23.919], [2.596, 2.412, 16.824], [2.769, 5.795, 23.918], [9.774, 9.668, 22.461], [8.02, 1.831, 23.556], [10.489, 1.662, 18.098], [8.02, 7.08, 23.553], [0.838, 0.747, 19.803], [9.72, 1.996, 20.408], [1.006, 4.327, 18.462], [4.522, 1.832, 23.55], [4.52, 3.298, 22.161], [4.388, 0.66, 19.865], [4.391, 4.785, 18.198], [9.771, 8.232, 23.988], [4.543, 9.938, 18.308], [8.152, 0.663, 19.91], [6.269, 8.235, 23.975], [4.52, 6.124, 19.789], [4.521, 7.084, 23.545], [5.602, 10.422, 13.071], [6.269, 2.985, 23.985], [4.888, 2.317, 18.887], [1.017, 3.295, 22.16], [9.769, 5.79, 23.924], [8.028, 8.544, 22.163], [9.891, 8.503, 18.383], [9.767, 4.414, 22.453], [9.768, 2.983, 23.981], [4.456, 7.439, 18.082], [9.847, 7.119, 19.951], [8.046, 6.118, 19.794], [2.768, 4.416, 22.453], [9.738, 9.871, 20.293], [2.775, 8.234, 23.974], [2.758, 8.641, 18.57], [9.775, 0.542, 23.932], [9.654, 3.325, 18.865], [2.798, 7.219, 20.065], [2.769, 2.984, 23.98], [2.774, 9.667, 22.449], [8.027, 0.569, 21.975], [4.523, 5.82, 21.968], [8.13, 9.941, 18.309], [1.02, 1.831, 23.552], [2.776, 0.543, 23.917], [7.754, 4.42, 14.594], [6.446, 8.85, 16.374], [6.287, 10.228, 20.232], [6.298, 3.664, 18.349], [6.272, 4.416, 22.455], [8.018, 3.291, 22.161], [1.018, 7.082, 23.552], [9.766, 4.692, 20.365], [8.157, 4.692, 18.306], [8.019, 5.819, 21.971], [1.078, 5.971, 19.794], [2.828, 4.672, 20.291], [6.264, 7.253, 19.949], [1.017, 0.573, 21.971], [2.793, 9.871, 20.29], [6.278, 9.667, 22.45], [6.329, 8.658, 18.332], [7.82, 0.745, 12.706], [3.398, 2.896, 12.729], [10.201, 4.661, 13.641], [0.956, 3.154, 11.267], [2.658, 10.191, 16.326], [1.191, 7.258, 18.136], [3.903, 5.983, 15.552], [2.967, 1.35, 14.403], [5.3, 3.514, 13.881], [8.984, 0.554, 16.255], [6.06, 3.754, 16.387], [8.273, 7.36, 15.101], [4.515, 8.631, 12.283], [1.027, 9.769, 18.474], [8.856, 9.86, 14.156], [4.038, 8.279, 14.443], [7.742, 2.194, 18.621], [4.867, 10.228, 15.353], [0.777, 9.498, 14.01]]}, "structure_after_r2SCAN": {"cell_angstrom": [10.5, 10.5, 29.0], "elements": "O O Si O O O O Si O O O Si O O O Si O Si Si O O O O O O O Si O Si Si O O O Si O O Si O Si O Si O O O O Si O O Si O Si O O O O Si O O Si O O Si Si O O Si Si O Si Si O O O O Hf O O O O O O O O O Hf Hf O Hf Hf O O Hf O Hf O O O Hf O Hf Hf O O O O O O Hf Hf O O O Hf Hf O O Hf O Hf O O Hf O O O Hf O O O O Hf Hf O Hf O O O Hf O O O O Hf Hf La La O O O O Ba O O La O Ba La O O O O La La", "tags": "1000100110000110010010110010011010101111100110011111001110000100111100112212111222122212111221121121212122212211121212112222122111122211211121211111111111111111111", "positions_angstrom": [[6.251, 9.069, 9.714], [10.329, 9.98, 5.237], [3.38, 1.358, 5.94], [6.757, 5.049, 8.134], [3.59, 9.662, 9.851], [6.169, 8.656, 5.437], [4.841, 9.188, 7.619], [0.853, 5.741, 13.158], [6.882, 1.837, 14.842], [3.032, 5.545, 5.012], [8.821, 7.913, 5.313], [7.364, 7.682, 5.98], [7.902, 3.769, 6.165], [7.865, 7.155, 10.161], [8.379, 2.935, 12.523], [0.332, 0.782, 6.056], [10.494, 8.426, 7.345], [4.205, 2.074, 9.005], [10.331, 9.633, 8.435], [9.469, 2.91, 8.161], [9.35, 4.374, 10.23], [4.723, 3.605, 8.761], [6.083, 5.196, 10.62], [5.412, 0.931, 9.054], [10.488, 4.592, 6.457], [1.016, 7.548, 5.046], [8.785, 2.989, 9.614], [3.54, 8.05, 5.674], [9.413, 3.357, 6.601], [6.408, 3.403, 14.744], [0.061, 0.838, 12.476], [0.295, 0.471, 7.659], [9.389, 1.667, 10.34], [10.304, 8.426, 5.715], [2.312, 5.114, 13.525], [1.853, 0.997, 5.62], [2.016, 9.88, 10.419], [6.254, 7.205, 12.348], [8.655, 4.338, 13.189], [0.513, 1.173, 15.265], [0.334, 1.627, 11.148], [9.912, 2.078, 5.733], [6.963, 6.157, 5.677], [6.106, 4.995, 19.951], [1.089, 4.765, 9.007], [3.625, 4.202, 5.778], [1.872, 6.428, 7.177], [2.114, 9.326, 11.906], [7.627, 8.354, 9.106], [3.646, 2.166, 10.493], [6.126, 4.201, 9.342], [0.921, 9.11, 9.516], [3.558, 1.579, 7.547], [3.666, 2.724, 5.089], [7.175, 2.98, 9.659], [5.0, 9.886, 9.036], [0.495, 7.178, 13.775], [4.324, 0.111, 5.473], [2.386, 6.914, 5.694], [5.187, 4.408, 6.146], [7.48, 7.823, 7.58], [7.094, 6.295, 11.353], [4.714, 9.126, 6.018], [2.556, 3.998, 7.002], [0.803, 5.775, 11.478], [0.44, 4.584, 10.474], [2.049, 1.308, 15.734], [1.474, 0.894, 10.263], [6.7, 4.818, 6.523], [1.29, 4.928, 7.413], [8.233, 5.626, 12.278], [8.822, 9.491, 9.085], [6.112, 6.118, 23.669], [0.862, 8.872, 21.909], [2.746, 3.664, 18.356], [0.853, 6.144, 21.717], [7.915, 7.672, 17.934], [2.396, 2.144, 19.588], [9.766, 9.069, 16.206], [4.365, 8.874, 21.897], [4.364, 0.898, 21.712], [6.112, 0.868, 23.665], [2.466, 2.547, 16.713], [2.609, 6.119, 23.663], [9.614, 9.992, 22.206], [7.86, 2.154, 23.302], [10.267, 1.937, 17.853], [7.86, 7.403, 23.299], [0.669, 1.067, 19.559], [9.56, 2.314, 20.163], [0.855, 4.598, 18.23], [4.362, 2.156, 23.296], [4.36, 3.622, 21.906], [4.245, 0.942, 19.613], [4.226, 5.083, 17.958], [9.611, 8.556, 23.734], [4.469, 10.267, 18.025], [7.994, 0.964, 19.648], [6.109, 8.559, 23.721], [4.343, 6.443, 19.541], [4.361, 7.408, 23.29], [5.546, 10.431, 12.886], [6.109, 3.309, 23.73], [4.723, 2.646, 18.729], [0.857, 3.619, 21.906], [9.608, 6.114, 23.669], [7.867, 8.868, 21.908], [9.741, 8.787, 18.169], [9.607, 4.738, 22.199], [9.608, 3.307, 23.726], [4.305, 7.743, 17.838], [9.709, 7.415, 19.728], [7.894, 6.405, 19.552], [2.608, 4.74, 22.199], [9.57, 10.179, 20.05], [2.615, 8.558, 23.72], [2.596, 8.981, 18.248], [9.615, 0.866, 23.678], [9.478, 3.631, 18.605], [2.628, 7.523, 19.788], [2.609, 3.308, 23.726], [2.614, 9.991, 22.195], [7.867, 0.893, 21.721], [4.362, 6.143, 21.713], [7.971, 10.235, 18.045], [0.86, 2.155, 23.298], [2.616, 0.867, 23.663], [7.723, 4.416, 14.545], [6.316, 8.974, 16.137], [6.142, 10.524, 20.003], [6.131, 3.956, 18.129], [6.111, 4.74, 22.2], [7.858, 3.615, 21.906], [0.858, 7.405, 23.298], [9.587, 4.991, 20.106], [7.978, 4.995, 18.041], [7.859, 6.143, 21.717], [0.931, 6.279, 19.532], [2.674, 4.977, 20.052], [6.105, 7.552, 19.703], [0.857, 0.896, 21.717], [2.67, 10.16, 20.008], [6.118, 9.991, 22.195], [6.185, 8.923, 18.097], [7.733, 0.748, 12.479], [3.308, 3.021, 12.653], [10.189, 4.657, 13.621], [0.923, 3.181, 11.213], [2.525, 10.295, 16.228], [1.029, 7.558, 17.883], [3.908, 6.162, 15.406], [2.95, 1.484, 14.346], [5.262, 3.672, 13.636], [8.87, 0.781, 16.006], [5.828, 3.958, 16.163], [8.181, 7.514, 14.918], [4.453, 8.615, 12.181], [0.852, 10.078, 18.257], [8.735, 9.96, 13.948], [3.853, 8.462, 14.293], [7.553, 2.5, 18.396], [4.797, 10.411, 15.16], [0.758, 9.546, 13.967]]}, "run_times": ["melt and quench of 2 cells with the learned potential PET-MAD, 64 runs (163 atoms): 2,052 to 6,384 s each on 4 vCPUs (AMD EPYC, Intel Xeon).", "r²SCAN relaxation, 128 runs (163 atoms): 150 to 1,364 s each on 16 vCPUs (AMD EPYC, Intel Xeon).", "HSE06 single point, 4 runs (163 atoms): 572 to 714 s each on 16 vCPUs (AMD EPYC)."]}